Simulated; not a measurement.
{"material": "amorphous Si₈₉La₁₁ oxide", "nominal_atomic_percent": {"La": 3.74, "O": 66.04, "Si": 30.22}, "how_its_cells_were_made": "The learned potential PET-MAD-S 1.6 cooled 6 melts of about 101 atoms (starting temperature 4100 to 4400 K) at 90 to 97 K/ps, with its pressure corrected to DFT's, to 45% of their starting temperature, and then to 300 K in a few ps. VASP, in r²SCAN+rVV10 without spin, then relaxed each glass's atoms and volume at 0 K. Springs kept the hot anions from pairing. So fast a quench leaves more disorder than a real glass has, and the composition may really crystallise or unmix.", "cell": "Number 5 of 6. One cell's values scatter about the glass's.", "atoms_in_the_cell": {"La": 4, "O": 68, "Si": 31}, "structure": {"method": "A learned potential's quench, last relaxed in r²SCAN+rVV10 by our DFT code.", "cubic_cell_side_angstrom": 11.466, "positions_angstrom": {"La": [[6.79, 2.03, 1.49], [8.83, 0.2, 3.99], [1.94, 6.72, 10.52], [1.57, 3.04, 8.9]], "O": [[5.42, 1.49, 11.2], [10.05, 10.49, 5.58], [2.28, 11.41, 0.52], [8.25, 7.39, 2.29], [4.26, 10.34, 4.75], [3.55, 1.36, 2.46], [7.08, 1.99, 3.98], [7.98, 3.82, 8.24], [0.85, 2.11, 5.46], [6.57, 10.17, 5.87], [9.75, 0.1, 8.58], [6.88, 11.41, 2.31], [0.56, 0.78, 7.59], [7.19, 6.62, 6.93], [6.12, 9.2, 3.35], [6.81, 9.17, 0.9], [4.43, 3.78, 10.41], [2.33, 10.59, 2.99], [11.32, 9.66, 7.8], [0.55, 11.26, 9.93], [7.76, 3.71, 10.97], [4.56, 6.29, 7.33], [0.83, 4.51, 10.58], [8.02, 1.48, 7.01], [9.16, 8.4, 6.76], [5.13, 1.49, 5.81], [4.74, 11.07, 7.58], [9.73, 5.82, 6.66], [0.06, 1.35, 0.59], [11.45, 10.15, 0.7], [5.35, 7.9, 5.44], [7.25, 10.82, 8.37], [11.26, 8.64, 2.87], [8.92, 7.01, 8.89], [11.21, 2.53, 3.09], [8.05, 1.59, 9.64], [2.95, 1.74, 9.95], [0.04, 8.09, 5.74], [3.56, 3.76, 1.49], [9.08, 8.24, 11.32], [10.05, 5.82, 10.88], [1.84, 11.07, 5.53], [2.41, 8.62, 4.78], [9.08, 1.64, 1.83], [5.07, 2.04, 8.5], [2.14, 6.41, 6.13], [5.81, 8.65, 7.89], [10.87, 11.32, 3.04], [5.87, 4.61, 0.97], [4.79, 3.22, 3.82], [11.34, 4.43, 4.9], [9.14, 9.82, 1.96], [2.46, 4.98, 8.3], [1.21, 7.29, 1.1], [8.25, 4.9, 1.74], [1.12, 6.64, 3.76], [9.16, 3.44, 5.83], [2.15, 3.42, 3.66], [10.51, 3.66, 0.9], [7.45, 6.3, 10.98], [2.89, 1.54, 7.04], [3.81, 6.06, 0.07], [10.08, 3.41, 9.77], [8.99, 5.54, 4.17], [2.55, 7.59, 8.51], [6.54, 3.57, 5.99], [4.53, 10.49, 1.55], [10.57, 6.17, 2.19]], "Si": [[8.3, 8.63, 1.24], [4.34, 4.61, 0.33], [10.76, 4.36, 10.96], [4.5, 2.16, 10.08], [0.73, 11.43, 0.07], [0.38, 7.19, 2.42], [2.68, 10.15, 4.5], [1.39, 7.42, 5.14], [10.78, 10.01, 2.17], [10.57, 2.2, 1.62], [11.28, 11.1, 8.5], [5.88, 2.57, 4.86], [2.92, 6.36, 7.56], [10.53, 9.21, 6.39], [3.48, 2.95, 2.87], [1.55, 0.94, 6.31], [9.05, 6.02, 2.63], [7.87, 3.11, 6.77], [8.73, 6.95, 7.28], [7.33, 5.0, 0.42], [8.47, 3.15, 9.63], [6.09, 10.18, 7.45], [6.04, 10.1, 1.99], [8.26, 0.59, 8.37], [4.49, 1.18, 7.26], [5.71, 7.32, 6.92], [8.89, 6.88, 10.47], [9.84, 4.85, 5.36], [3.19, 11.35, 1.85], [5.56, 9.38, 4.83], [0.66, 3.16, 4.24]]}}, "density": {"method": "The volume that VASP's r²SCAN+rVV10 gave after the learned potential's quench.", "known_error": "It was 4% from the measured density (root mean square) in 45 oxide glasses and dense films.", "g_per_cm3": 2.77}, "thermal_conductivity": {"method": "Calculated by the harmonic theory of Allen and Feldman, in r²SCAN+rVV10 without spin, by our plane-wave PAW DFT code. That relaxed the cell's atoms again at its volume, to 0.003 eV/Å, and found its force constants by perturbation theory, at 500 eV and Γ. They were interpolated to 4×4×4 wavevectors, with the long-ranged forces of the Born charges. A mode's diffusivity sums its couplings to the others by the heat flux, and we gave that sum's delta function a Gaussian's standard deviation of 1.4 meV, which is four spacings of the lower half of the modes. The modes have Bose–Einstein statistics, and the structure is frozen at every temperature. Anharmonicity, the long free paths of sound waves, any electrons' heat and a film's interfaces are left out.", "known_error": "It usually reads low, and it failed its check on films. For about 55 bulk oxide glasses at room temperature, it gave a median 0.8 of the measured value, and 0.65 to 1.1 for eight in ten. About a quarter of those were measured as diffusivities, which we multiplied by our own heat capacities. For 19 oxide and nitride films the median was 0.8 too, but that range was 0.5 to 1.6, and it predicted the changes between one laboratory's films no better than assuming none. In–Zn and In–Ga–Zn oxides read 0.45 to 0.75, and no oxide of Hf or Zr could be checked. Other temperatures are nearly unchecked, and the cold values can be much lower still, as Si₃N₄'s was at 100 K.", "at_300_k_w_per_m_k": 0.854, "along_x_y_and_z_at_300_k_w_per_m_k": [0.862, 0.726, 0.974], "by_temperature_w_per_m_k": {"100 K": 0.439, "150 K": 0.599, "200 K": 0.711, "250 K": 0.792, "300 K": 0.854, "400 K": 0.94, "500 K": 0.995, "600 K": 1.03}}, "dielectric_response": {"method": "Perturbation theory in r²SCAN+rVV10 by our DFT code, on a shifted 2×2×2 mesh, with the ions' part from the harmonic modes at Γ. One soft mode can dominate that part in a cell.", "known_error": "These weren't themselves checked against measurements. In 356 oxide cells both constants were a median 2% above those of a method in VASP, whose static constant erred by about 25% against measured oxides. That one was 1.6 to 1.8 times too high for five of nine films with much La or Zr, and only 0.4 to 0.6 of the four highest measured constants, those of Nb₂O₅, SrTa₂O₆, LaLuO₃ and a bismuth borate.", "electronic_dielectric_constant": 2.38, "static_dielectric_constant": 5.86, "mean_born_charges_e": {"La": 3.72, "O": -1.71, "Si": 3.27}}, "run_times": ["r²SCAN+rVV10 relaxation, perturbation theory with a field and Allen–Feldman sums in our DFT code (103 atoms): 487 s on 16 vCPUs (AMD EPYC)."]}